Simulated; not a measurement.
{"formula": "K2FeGeO4", "space_group": "I-4", "property": "relaxed structure and formation energy", "method": {"name": "r²SCAN+U (U = 2.5 eV on Fe)", "program": "dft", "known_error": "On oxides and halides with a U in our tests, it missed measured formation enthalpies by 0.03 eV per atom and volumes by 1% on average. Its competing phases and elements may have used any of our builds. Put on one zero, their energies agreed within 0.13 meV per atom in nine of ten, but about one magnetic run in fifty ended in another state."}, "notes": ["A learned potential took the relaxation's first steps, and DFT finished it. No distortion of lower symmetry was looked for, except any that an order of spins or orbitals brings, so the crystal may be unstable against one.", "The hull is built from a list of measured and predicted phases of these elements, in the same method. Most of those were relaxed by a learned potential and then loosely by DFT, which in a few left the potential's cell as it was.", "The energies of the metals with a U, and of O₂, F₂ and Cl₂, each have a shift that is fitted to measured formation enthalpies.", "A label such as K1 counts that element's sites, in the structure's order.", "The formation energy is relative to bcc K, Fe's fitted energy, diamond Ge and O₂'s fitted energy.", "Our list of phases has no other structure of this formula, so none was compared.", "Its gap is called direct or indirect in the zone of the magnetic cell, which is 4 times as large as the crystal's primitive cell and folds its bands.", "In our tests on oxides, the gap in r²SCAN with a U missed measured ones by 0.5 eV on average, and was about as often too wide as too narrow.", "r²SCAN+U can choose the wrong magnetic order, or give one to a crystal that really has none."], "caution": "Some of these results are doubtful; see the notes after them.", "structure": {"cell": {"a": 5.886, "c": 7.015}, "sites": [["K", "2a", 0, 0, 0], ["K", "2c", 0, 0.5, 0.25], ["Fe", "2b", 0, 0, 0.5], ["Ge", "2d", 0, 0.5, 0.75], ["O", "8g", 0.1277, 0.2866, 0.6094]], "relaxed_in": "r²SCAN+U (U = 2.5 eV on Fe)", "before_relaxation": {"source": "a calculated one from the Alexandria database", "space_group": "I-4", "cell": {"a": 5.935, "c": 7.271}, "sites": [["K", "2a", 0, 0, 0], ["K", "2c", 0, 0.5, 0.25], ["Fe", "2b", 0, 0, 0.5], ["Ge", "2d", 0, 0.5, 0.75], ["O", "8g", 0.1283, 0.2854, 0.6128]]}}, "values": {"formation_energy_eV_per_atom": -1.889, "energy_above_hull_meV_per_atom": 0, "band_gap_eV": 2.24, "gap_is_direct": false, "least_direct_gap_eV": 2.25, "density_g_per_cm3": 3.7, "volume_Å3_per_atom": 15.19, "magnetic_order": "antiferromagnetic", "kind_of_order_is_decided_in_this_method": true, "net_moment_μB_per_formula_unit": 0.0, "dimensions_of_bonding": 3, "is_polar": false, "nearest_neighbours_Å": {"Ge–O": 1.77, "Fe–O": 2.0, "K–O": 2.64}, "neighbours": {"K1": "8 O (4 at 2.64 and 4 at 3.30 Å)", "K2": "8 O (4 at 2.92 and 4 at 2.94 Å)", "Fe": "4 O at 2.00 Å [FeO₄, with angles of 98 and 135°]", "Ge": "4 O at 1.77 Å [GeO₄ tetrahedron]", "O": "1 Ge at 1.77 Å, 1 Fe at 2.00 Å (Ge–O–Fe 131°) and 4 K (3 at 2.64 to 2.94 and 1 at 3.30 Å)"}, "shortest_distances_of_other_pairs_Å": {"K–K": 3.43, "K–Fe": 3.43, "K–Ge": 3.43, "Fe–Ge": 3.43}, "lowest_mixture_of_other_formulas": [{"formula": "K2GeO3", "space_group": "Cmce", "share_of_atoms": 0.75, "formation_energy_eV_per_atom": -2.006, "structure_is_by_analogy": true}, {"formula": "Fe3O4", "space_group": "Imma", "share_of_atoms": 0.219, "formation_energy_eV_per_atom": -1.65, "structure_is_from": "the Materials Project"}, {"formula": "Fe", "share_of_atoms": 0.031}], "energy_above_that_mixture_meV_per_atom": -23}, "notes_on_the_results": {"notes": ["Through its 4 O, Fe shares corners with 4 Ge. Through its 4 O, Ge shares corners with 4 Fe. That count leaves out K.", "The lowest calculated mixture of competing phases rests on the fitted energy of Fe, with which that metal's compounds are usually off by 0.1 eV for each of its atoms, and seldom by over 0.3. Alloys and other metal-rich compounds of Fe are left out in r²SCAN+U, and one of them might lower the mixture.", "Occupations of the d shells' natural orbitals, out of 1 for each spin, with U = 2.5 eV on Fe: Fe, majority 1.00, 0.99 × 3, 0.98 and minority 0.95, 0.14, 0.06 × 2, 0.05.", "The electrons with a U may settle in several states, and this is the lowest that a search found in this cell."]}, "run_times": {"relaxation_and_ground_state": ["The learned potential PET-OMat, first guess at the structure, which DFT may not use (8 atoms): 11 s on 4 vCPUs (AMD EPYC).", "r²SCAN+U single point, 14 runs (spin-polarised): from 8 s (8 atoms, 72 k-points, light settings) to 36 s (8 atoms, 8×8×8 k-mesh) on 4 vCPUs (Intel Xeon), summing to 4.5 min.", "r²SCAN+U single point, 4 runs (spin-polarised): from 11 s (16 atoms, 64 k-points, light settings) to 59 s (16 atoms, 256 k-points) on 16 vCPUs (Intel Xeon), summing to 2.2 min.", "r²SCAN+U search for the lowest filling of the orbitals, 2 runs (spin-polarised, light settings): 15 s (8 atoms, 3×3×3 k-mesh) and 18 s (32 atoms, 9 k-points) on 4 vCPUs (Intel Xeon).", "r²SCAN+U relaxation (8 atoms, 72 k-points, spin-polarised, 5 steps): 18 s on 4 vCPUs (Intel Xeon).", "r²SCAN+U single point (8 atoms, 72 k-points, light settings): 10 s on 4 vCPUs (Intel Xeon).", "r²SCAN+U single point with band energies, 2 runs (32 atoms, 128 k-points, spin-polarised): 60 s (bands at 45 k-points) and 86 s (bands at 19 k-points) on 16 vCPUs.", "Together these used 97 vCPU-minutes."]}}